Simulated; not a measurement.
{"formula": "CuIn2PSe2", "space_group": "I-4m2", "property": "Seebeck coefficient against doping and temperature", "of": {"carriers": "electrons"}, "method": {"name": "Boltzmann equation at a constant relaxation time, on HSE06's bands with spin–orbit coupling", "program": "The DFT code and BoltzTraP2 26.3.1", "known_error": "In our tests on five undoped semimetals at 300 K, it had the wrong sign in two, and missed the measured coefficients by 8 to 79 μV/K, while it gave another, Fe₂VAl, a false gap of about 1 eV. In later tests with the DFT code on ScAs and WSi₂, whose bands overlap by over 1 eV, it had the right signs, and missed their small coefficients by up to 7 μV/K. In our tests on 16 doped crystals with gaps under 1 eV in r²SCAN, it missed 66 measured coefficients by 20 μV/K in the median, and nine in ten by under 70. Our tests had bands that were fitted to HSE06's levels at fewer k-points. Our checks add no k-points between the lines that a note describes, so a value can occasionally be off by several times what they show, above all where many bands cross near an edge, as in a supercell."}, "notes": ["Each mass is that of one parabolic band with as many electrons and the same conductivity or Seebeck coefficient. Those are of the electrons alone, and count the undoped crystal's own among them.", "The values without an axis are for grains of all orientations side by side.", "While one sign of carrier conducts, the coefficient depends on how the relaxation time changes with energy, and not on its length. The second set of values has scattering in proportion to the density of states, which in doped crystals missed measurements by more, nearly always falling short, and sometimes had the wrong sign.", "The highest power factor is sought among the dopings of 10¹⁷ to 10²¹ per cm³ that give the coefficient the carriers' own sign, and leave the Fermi level within 0.5 eV of the gap.", "Doping only moves the Fermi level in the static crystal's bands, which is crude at 10²¹ per cm³. Phonon drag and polarons are left out, and whether the crystal can be so doped or so heated isn't calculated.", "The remaining notes are on the crystal's structure and ground state.", "r²SCAN+rVV10 puts Cu's and Ag's filled d levels too high, so such a compound's gap is typically 0.6 to 1.1 eV too narrow, and can close."], "caution": "Some of these results are doubtful; see the notes after them.", "values": {"net_doping_per_cm3": [1e+18, 1e+19, 1e+20, 1e+21], "seebeck_coefficient_microvolt_per_K": {"300 K": [-186, -60, null, null], "600 K": [-276, -115, null, null], "900 K": [-327, -160, null, null]}, "seebeck_coefficient_with_scattering_by_density_of_states_microvolt_per_K": {"300 K": [-137, -26, null, null], "600 K": [-215, -60, null, null], "900 K": [-264, -94, null, null]}, "seebeck_coefficient_by_axis_microvolt_per_K": {"a": {"300 K": [-186, -60, null, null], "600 K": [-276, -115, null, null], "900 K": [-327, -161, null, null]}, "c": {"300 K": [-186, -60, null, null], "600 K": [-276, -114, null, null], "900 K": [-328, -160, null, null]}}, "conductivity_over_relaxation_time_1e18_per_ohm_m_s": {"300 K": [0.3, 2.4, null, null], "600 K": [0.26, 2.3, null, null], "900 K": [0.24, 2.1, null, null]}, "conductivity_over_relaxation_time_by_axis_1e18_per_ohm_m_s": {"a": {"300 K": [0.29, 2.4, null, null], "600 K": [0.26, 2.2, null, null], "900 K": [0.24, 2.1, null, null]}, "c": {"300 K": [0.31, 2.5, null, null], "600 K": [0.28, 2.4, null, null], "900 K": [0.26, 2.2, null, null]}}, "undoped_seebeck_coefficient_microvolt_per_K": {"600 K": -489, "900 K": -319}, "undoped_seebeck_coefficient_with_scattering_by_density_of_states_microvolt_per_K": {"600 K": -624, "900 K": -402}, "undoped_seebeck_coefficient_by_axis_microvolt_per_K": {"a": {"600 K": -478, "900 K": -306}, "c": {"600 K": -512, "900 K": -344}}, "undoped_conductivity_over_relaxation_time_1e18_per_ohm_m_s": {"600 K": 0.0023, "900 K": 0.053}, "undoped_conductivity_over_relaxation_time_by_axis_1e18_per_ohm_m_s": {"a": {"600 K": 0.0023, "900 K": 0.052}, "c": {"600 K": 0.0024, "900 K": 0.054}}, "undoped_carriers_of_each_sign_per_cm3": {"600 K": 7600000000000000.0, "900 K": 1.9e+17}, "fermi_level_above_the_conduction_band_bottom_eV": {"300 K": [0.03, 0.17, null, null], "600 K": [-0.03, 0.15, null, null], "900 K": [-0.1, 0.12, null, null]}, "conductivity_mass_in_electron_masses": {"300 K": [0.095, 0.12, null, null], "600 K": [0.11, 0.12, null, null], "900 K": [0.12, 0.13, null, null]}, "seebeck_mass_in_electron_masses": {"300 K": [0.085, 0.095, null, null], "600 K": [0.091, 0.099, null, null], "900 K": [0.097, 0.1, null, null]}, "highest_power_factor_over_relaxation_time_1e10_W_per_m_K2_s": {"300 K": 1.1, "600 K": 3.0, "900 K": 5.6}, "doping_at_that_power_factor_per_cm3": {"300 K": 2e+18, "600 K": 7e+18, "900 K": 2e+19}, "seebeck_coefficient_at_that_power_factor_microvolt_per_K": {"300 K": -136, "600 K": -134, "900 K": -130}, "gap_of_these_bands_eV": 0.77}, "structure": {"cell": {"a": 4.131, "c": 17.335}, "sites": [["Cu", "2a", 0, 0, 0], ["In", "4e", 0, 0, 0.3352], ["P", "2c", 0, 0.5, 0.25], ["Se", "4f", 0, 0.5, 0.5722]], "relaxed_in": "r²SCAN+rVV10", "starting_structure": "a calculated one, made by putting other elements into a structure from the Materials Project or the Crystallography Open Database and relaxing it with the learned potential PET-OMat"}, "ground_state": {"method": "r²SCAN+rVV10", "program": "dft", "energy_above_hull_meV_per_atom": 12, "magnetic_order": "none"}, "notes_on_the_results": {"notes": ["HSE06's levels were calculated at every k-point. A rough fit to them, from r²SCAN's bands, served only to choose the first of those k-points.", "The bands have a gap of 0.77 eV, against a gap of 0.12 eV in r²SCAN with spin–orbit coupling. HSE06 was made self-consistent on a thin k-mesh, which can widen a narrow gap by about 0.05 eV.", "Within 0.3 eV of their bottom, the conduction bands have minima at Γ (one valley).", "The sums count the calculated bands' states within 1.2 eV of the band edges, with BoltzTraP2's limit on the Fermi function's argument (fd._FD_XMAX) set to 60. For the second set, our script finds the mean squared velocity at each energy in bins of 0.005 meV, on up to eight randomly shifted k-meshes.", "BoltzTraP2 interpolated the bands from 387 k-points that symmetry leaves distinct, and misses further points near the edges by about 1 meV. The crystal's lattice planes lie up to 8.7 Å apart, so each k-point near a band edge was put on a line of 12 across the zone, at right angles to those planes. As a check, the sums were repeated with lines of half as many, and with a Fourier series that is smoother from one line to the next, each time with other random shifts. That changes the given tables of Seebeck coefficients and conductivities by 2% or less, with a coefficient's size taken as at least 86 μV/K and at most 500.", "The undoped values hang on the gap, and the coefficient above all on the assumption that electrons and holes have the same relaxation time. At 600 K they hold only for a perfect crystal, since a real one's defects can outnumber so few carriers. At 300 K so few carriers cross the gap that they aren't given.", "A null Seebeck coefficient at one doping is where the Fermi level would lie over 0.5 eV beyond the gap, which wasn't calculated."]}, "run_times": {"this_property": ["r²SCAN single point, 2 runs (6 atoms): 7 s (64 k-points) and 10 s (243 k-points) on 4 vCPUs (AMD EPYC).", "r²SCAN single point with band energies, 2 runs (6 atoms, 144 k-points): 8 s (bands at 3 k-points) and 15 s (bands at 87 k-points) on 4 vCPUs (AMD EPYC).", "r²SCAN+SOC single point with band energies, 3 runs (6 atoms, 147 k-points): from 15 s (bands at 30 k-points) to 22 s (bands at 89 k-points) on 16 vCPUs (AMD EPYC), summing to 56 s.", "r²SCAN+SOC single point with band energies, 5 runs (6 atoms, 147 k-points): from 21 s (bands at 2 k-points) to 25 s (bands at 10 k-points) on 4 vCPUs (AMD EPYC), summing to 1.9 min.", "Gaussian-process model of a hybrid's correction to the bands, 4 runs: 2 s each on 4 vCPUs (AMD EPYC), summing to 8 s.", "HSE06+SOC single point with band energies, 6 runs (6 atoms, 36 k-points, light settings): from 98 s (bands at 16 k-points) to 13 min (bands at 185 k-points) on 16 vCPUs, summing to 37 min.", "BoltzTraP2, band interpolation and Boltzmann transport, 3 runs (6 atoms, 8 bands): from 24 s to 40 s (both of those: 387 irreducible k-points) on 4 vCPUs (Intel Xeon), summing to 1.7 min.", "BoltzTraP2, band interpolation and search for valleys (6 atoms, 8 bands, 149 irreducible k-points): 18 s on 4 vCPUs (Intel Xeon).", "Together these used 10 vCPU-hours."]}}